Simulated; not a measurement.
{"formula": "RbOsNbO6", "space_group": "Cm", "property": "relaxed structure and formation energy", "method": {"name": "r²SCAN", "program": "dft", "known_error": "On oxides and halides in our tests, it missed measured formation enthalpies by 0.07 eV per atom and volumes by 1% on average. Its competing phases and elements may have used any of our builds. Put on one zero, their energies agreed within 0.13 meV per atom in nine of ten, but about one magnetic run in fifty ended in another state."}, "notes": ["A learned potential took the relaxation's first steps, and DFT finished it. No distortion of lower symmetry was looked for, except any that an order of spins or orbitals brings, so the crystal may be unstable against one.", "The values with spin–orbit coupling rest on a further run, with no atom moved and the spins started along c. All the others leave it out.", "The hull is built from a list of measured and predicted phases of these elements, in the same method. Most of those were relaxed by a learned potential and then loosely by DFT, which in a few left the potential's cell as it was.", "In our tests the cohesive energies of 22 transition metals missed by 0.4 eV per atom on average, and a compound carries its elements' errors in proportion.", "A label such as Rb1 counts that element's sites, in the structure's order.", "The formation energy is relative to bcc Rb, hcp Os, bcc Nb and O₂ molecules.", "Our list of phases has no other structure of this formula, so none was compared.", "The magnetic orders were compared without spin–orbit coupling, which is strong on Os, and can change which is lowest.", "r²SCAN can choose the wrong magnetic order, or give one to a crystal that really has none."], "caution": "Some of these results are doubtful; see the notes after them.", "values": {"formation_energy_eV_per_atom": -2.003, "energy_above_hull_meV_per_atom": 21, "cohesive_energy_eV_per_atom": 5.6, "band_gap_eV": 0.18, "gap_is_direct": false, "least_direct_gap_eV": 0.32, "density_g_per_cm3": 5.61, "volume_Å3_per_atom": 15.27, "magnetic_order": "ferrimagnetic", "kind_of_order_is_decided_in_this_method": true, "net_moment_μB_per_formula_unit": 0.0, "formation_energy_with_spin_orbit_eV_per_atom": -2.008, "band_gap_with_spin_orbit_eV": 0.13, "dimensions_of_bonding": 3, "is_polar": true, "nearest_neighbours_Å": {"Os–O": 1.82, "Nb–O": 1.87, "Rb–O": 2.99}, "neighbours": {"Rb1": "11 O at 2.99 to 3.61 Å [2 more O at 3.73 Å]", "Rb2": "11 O at 3.01 to 3.59 Å [5 more O at 3.82 to 3.92 Å]", "Os1 and Os2": "6 O at 1.82 to 1.99 Å [OsO₆ octahedron, angles 84 to 96°]", "Nb": "6 O at 1.87 to 2.17 Å [NbO₆ octahedron, uneven bonds, angles 79 to 98°]", "O1 and O4": "2 Nb at 1.96 Å (137 to 141° apart) and 2 Rb at 3.19 to 3.55 Å", "O2": "2 Os at 1.89 and 1.93 Å (143° apart) and 1 Rb at 3.03 Å", "O3": "2 Os at 1.87 and 1.91 Å (148° apart) and 1 Rb at 3.43 Å", "O5 and O8": "1 Nb at 1.87 to 1.89 Å, 1 Os at 1.95 to 1.99 Å (Nb–O–Os 144 to 146°) and 2 Rb at 3.39 to 3.61 Å", "O6": "1 Os at 1.82 Å, 1 Nb at 2.17 Å (Os–O–Nb 134°) and 2 Rb at 3.01 and 3.49 Å", "O7": "1 Os at 1.84 Å, 1 Nb at 2.10 Å (Os–O–Nb 133°) and 2 Rb at 2.99 and 3.27 Å"}, "shortest_distances_of_other_pairs_Å": {"Os–Os": 3.62, "Os–Nb": 3.62, "Nb–Nb": 3.65, "Rb–Os": 3.86}, "lowest_mixture_of_other_formulas": [{"formula": "RbNb3O8", "space_group": "Cmcm", "share_of_atoms": 0.444, "formation_energy_eV_per_atom": -2.852, "structure_is_by_analogy": true}, {"formula": "RbOs2O6", "space_group": "Fd-3m", "share_of_atoms": 0.333, "formation_energy_eV_per_atom": -1.338, "structure_is_from": "the Materials Project"}, {"formula": "RbOsO4", "space_group": "I4_1/a", "share_of_atoms": 0.222, "formation_energy_eV_per_atom": -1.397, "structure_is_by_analogy": true}], "energy_above_that_mixture_meV_per_atom": 21}, "structure": {"cell": {"a": 12.592, "b": 7.328, "c": 7.232, "beta": 124.55}, "sites": [["Rb", "2a", 0, 0, 0], ["Rb", "2a", 0.2713, 0, 0.7666], ["Os", "2a", 0.6086, 0, 0.326], ["Os", "2a", 0.6327, 0, 0.8508], ["Nb", "4b", 0.3718, 0.2488, 0.3597], ["O", "2a", 0.3061, 0, 0.2612], ["O", "2a", 0.5628, 0, 0.0227], ["O", "2a", 0.6704, 0, 0.6302], ["O", "2a", 0.9307, 0, 0.383], ["O", "4b", 0.2408, 0.319, 0.3978], ["O", "4b", 0.2463, 0.3158, 0.0062], ["O", "4b", 0.4901, 0.1833, 0.2497], ["O", "4b", 0.4955, 0.1809, 0.6567]], "relaxed_in": "r²SCAN", "before_relaxation": {"source": "a calculated one from the Alexandria database", "space_group": "Imma", "cell": {"a": 7.271, "b": 7.479, "c": 10.458}, "sites": [["Rb", "4e", 0, 0.25, 0.6173], ["Os", "4c", 0.25, 0.25, 0.25], ["Nb", "4a", 0, 0, 0], ["O", "4e", 0, 0.25, 0.2954], ["O", "4e", 0, 0.25, 0.9344], ["O", "16j", 0.2014, 0.0687, 0.1233]]}}, "notes_on_the_results": {"notes": ["The crystal's relaxation began in space group Imma with 18 atoms in the primitive cell, and didn't keep that symmetry.", "Through its 6 O, each Os shares corners with 2 Os (Os–O–Os 143 to 148°) and 4 Nb. Through its 6 O, Nb shares corners with 4 Os and 2 Nb (Nb–O–Nb 137 to 141°). That count leaves out Rb.", "Its opposed Os moments are equal, as in an antiferromagnet, and it counts as ferrimagnetic only because no symmetry relates their sites.", "Against the structure on which the magnetic orders were first compared, the lowest one's relaxation shifts atoms by up to 0.32 Å.", "The band gap runs from the top of the valence bands at the zone-boundary point k = (0, 0, 0.5) in the spin of the negative moments to the bottom of the conduction bands at a point near k = (0, 0.65, 0) in the other. The least direct gap within one spin lies at a point near k = (1, 0.33, −0.5). Here k is in the reciprocal axes of the conventional cell.", "Spin–orbit coupling changes the gap by at most a third, and on average narrows the direct gaps by under a third of the least one, so the bands are taken not to be inverted by it.", "Without a U, the gap in r²SCAN of a compound with moments on an open d shell can be several times too narrow."]}, "run_times": {"relaxation_and_ground_state": ["The learned potential PET-MAD, first guess at the structure, which DFT may not use (18 atoms): 19 s on 4 vCPUs (AMD EPYC).", "r²SCAN single point, 2 runs (18 atoms): 16 s (5×5×5 k-mesh, light settings) and 18 s (45 k-points, spin-polarised) on 4 vCPUs (Intel Xeon).", "r²SCAN single point, 24 runs (spin-polarised): from 9 s (18 atoms, 5×5×5 k-mesh, light settings) to 2.4 min (36 atoms, 192 k-points) on 16 vCPUs (Intel Xeon), summing to 18 min.", "r²SCAN relaxation, 5 runs (spin-polarised): from 28 s (18 atoms, 144 k-points, 7 steps) to 4.4 min (36 atoms, 75 k-points, 15 steps) on 16 vCPUs (Intel Xeon), summing to 11 min.", "r²SCAN single point with band energies, 4 runs (18 atoms, spin-polarised): from 23 s (5×5×5 k-mesh, bands at 15 k-points) to 51 s (5×5×5 k-mesh, bands at 144 k-points) on 16 vCPUs (Intel Xeon), summing to 2.5 min.", "r²SCAN+SOC single point with band energies, 2 runs (18 atoms, 48 k-points): 38 s (with a search for the band edges over many further k-points) and 46 s (bands at 18 k-points) on 16 vCPUs (Intel Xeon).", "Together these used 8.9 vCPU-hours."]}}